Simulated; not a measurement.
{"formula": "Yb3O4Br", "space_group": "Cmcm", "property": "magnetic ground state among collinear orders", "method": {"name": "r²SCAN", "program": "dft", "known_error": "On compounds of Ce, Yb and the actinides in our tests, it told rightly whether a magnet has a net moment or is an antiferromagnet in 29 of 41, and gave moments to 30 of 43 that have no magnetic order. Its competing phases and elements may have used any of our builds. Put on one zero, their energies agreed within 0.13 meV per atom in nine of ten, but about one magnetic run in fifty ended in another state."}, "notes": ["The moments are spins alone, and a site's is that within a sphere whose radius is about 0.4 of its atom's shortest bond.", "A label such as Yb1 counts that element's sites, in the structure's order.", "The values with spin–orbit coupling rest on a further run, with no atom moved and the spins started along c. All the others leave it out.", "r²SCAN binds trivalent Yb too weakly, by about 0.6 eV for each Yb atom beyond its usual error, and divalent YbCl₂ by 0.4, in our tests against measurement. It also puts Yb's filled 4f levels too high, which narrows the gap of a compound of divalent Yb or closes it.", "Beside the open 4f shell of trivalent Ce, Eu or Yb, the gap in r²SCAN usually opens at the 4f levels, and was 4 to 8 times too narrow in our tests on five oxides."], "caution": "Some of these results are doubtful; see the notes after them.", "structure": {"cell": {"a": 3.992, "b": 11.538, "c": 11.362}, "sites": [["Yb", "4c", 0, 0.3796, 0.25], ["Yb", "8f", 0, 0.3165, 0.6023], ["O", "4c", 0, 0.5656, 0.25], ["O", "4c", 0, 0.8076, 0.25], ["O", "8f", 0, 0.2694, 0.0895], ["Br", "4a", 0, 0, 0]], "relaxed_in": "r²SCAN", "starting_structure": "a guess, made by putting other elements into another crystal's structure, and relaxing or resizing it with learned potentials"}, "values": {"magnetic_order": "ferromagnetic", "kind_of_order_is_decided_in_this_method": false, "net_moment_μB_per_formula_unit": 3.0, "magnetisation_T": 0.27, "site_moments_μB": {"Yb1": 0.95, "Yb2": 0.92, "O1": 0.04, "O2": 0.05, "O3": 0.05}, "with_spin_orbit": {"sizes_of_spin_moments_μB": {"Yb": 0.85}, "net_spin_moment_μB_per_formula_unit": 2.74}, "without_it_on_the_same_k_points": {"sizes_of_spin_moments_μB": {"Yb": 0.93}, "net_spin_moment_μB_per_formula_unit": 3.0}, "list_of_orders": [{"order": "parallel spins", "energy_meV_per_magnetic_atom": 0}, {"order": "spins opposed in none of the Yb2–Yb2 pairs at 3.36 Å, none at 3.43 Å, none of the Yb1–Yb2 pairs at 3.45 Å, all at 3.89 Å, none at 4.07 Å and all of the Yb2–Yb2 pairs at 6.27 Å", "energy_meV_per_magnetic_atom": 0.9}, {"order": "spins opposed in none of the Yb2–Yb2 pairs at 3.36 Å, all at 3.43 Å, none of the Yb1–Yb2 pairs at 3.45 Å, none at 3.89 Å, all at 4.07 Å and all of the Yb2–Yb2 pairs at 6.27 Å", "energy_meV_per_magnetic_atom": 1.0}]}, "ground_state": {"method": "r²SCAN", "program": "dft", "energy_above_hull_meV_per_atom": 20}, "notes_on_the_results": {"notes": ["By their coarse meshes of k-points, the list's energies can be several meV off.", "The magnetic order is undecided, since the lowest states are too close to rank with confidence. The values are for one of them. The pairs that Br bridges at over 140° are Yb–Br–Yb at 6.27 Å (180°).", "This is the lowest state found from 24 collinear starts. The list's distances and energies, per Yb, are from rougher runs with fewer k-points, on the structure relaxed from parallel spins. In the rougher runs, an opposed order at +2.3 meV per Yb has a gap in r²SCAN that is 0.31 eV wider than parallel spins'. The list leaves out further states, from +1.2 up."]}}